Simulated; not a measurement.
{"formula": "BaCu2Zn2As3", "space_group": "Cmcm", "property": "optical response and colour of a metal", "method": {"name": "r²SCAN", "program": "dft", "known_error": "In our tests on 21 metals, its reflectance near 633 nm missed the measured one by 4 percentage points in the median, but by 19 to 28 in copper, TiN and AuAl₂, and in an earlier test by 38 in VN."}, "notes": ["The spectrum is that of independent particles, without local fields or spin–orbit coupling. The free electrons' damping isn't calculated, but taken as 0.1 eV. The transitions between bands are smeared by 0.1 eV, and their lifetimes, which would smooth peaks and dips, are left out.", "A reflectance is a flat surface's at normal incidence, and the colour is that of its mirror reflection in daylight. They and ε are means over polarisations. The film is free-standing and has that mean ε, and the sunlight is AM1.5G. The sphere is far smaller than the wavelength, and a value for a range is a mean over photon energy.", "r²SCAN puts the filled d bands of Cu too high, so any transitions from them begin too low, in a true metal by some tenths of an eV.", "The lowest plasmon is taken as the first energy at which ε₁ rises through zero with an ε₂ under 2, or under 5 if that zero is sharp. The strongest peak of energy loss can lie far higher. Over 8 eV ε₁ often grazes zero, so the plasmon can be many eV wide, and another zero could have counted. Its energy hasn't been tested against measurement."], "values": {"unscreened_plasma_energy_of_free_electrons_eV": 2.74, "least_unscreened_plasma_energy_over_polarisations_eV": 1.96, "polarisation_of_plasmon_and_onset": "along b", "lowest_plasmon_eV": 13.13, "interband_onset_eV": null, "reflectance_percent": {"450 nm": 44, "550 nm": 41, "633 nm": 35, "650 nm": 33}, "permittivity_at_633_nm": {"ε1": 13, "ε2": 5.1}, "interband_ε2": {"0.5 eV": 25, "0.75 eV": 15, "1 eV": 11, "1.25 eV": 5.3, "1.5 eV": 3.7, "2 eV": 5.6, "3 eV": 16, "5 eV": 9.4}, "colour_CIELAB": {"L*": 70, "a*": -3, "b*": -4, "C*": 5}, "sunlight_absorbed_by_an_opaque_piece_percent": 61, "daylight_through_a_10_nm_film_percent": 35, "width_of_hyperbolic_range_eV": 0.0, "absorption_of_a_small_sphere_in_water_um2_per_um3": {"400 to 700 nm": 8.0, "700 to 1350 nm": 7.7}, "mean_interband_ε2_from_800_to_2500_nm": 11}, "structure": {"cell": {"a": 4.173, "b": 12.588, "c": 12.083}, "sites": [["Ba", "4c", 0, 0.1787, 0.25], ["Cu", "8f", 0, 0.4546, 0.1447], ["Zn", "8f", 0, 0.1681, 0.5574], ["As", "4c", 0, 0.9058, 0.25], ["As", "8f", 0, 0.376, 0.5454]], "relaxed_in": "r²SCAN", "starting_structure": "a calculated one from the Materials Project"}, "ground_state": {"method": "r²SCAN", "program": "dft", "energy_above_hull_meV_per_atom": 34, "magnetic_order": "none"}, "notes_on_the_results": {"notes": ["The free electrons' plasma energy is 2.74 eV (2.9 along a, 3.2 along b and 2.0 along c). The plasmon is given for light polarised along b, where the crystal conducts best. That polarisation's ε₁ first rises through zero at 1.27 eV, but with an ε₂ of 4.0 that is too damped to count as a plasmon. With such a loss a zero counts only if its width is under a fifth of its energy, and this one's width is 0.26 eV, which depends on the assumed damping. The lowest zero that is sharp, or has little loss, is the plasmon at 13.13 eV.", "Up to 8 eV, the mean ε₂ of the transitions between bands has a local peak of 16 at 3.3 eV. For light polarised along b, the ε₂ of the transitions between bands is already over 1 at 0.3 eV, the lowest energy that is looked at, so no onset is given. A clear window, in which it stays under 1 just above the plasmon, is looked for only where the plasmon lies under 5 eV.", "At 633 nm, depending on the polarisation, it reflects 31% along a, 37% along b and 35% along c, a contrast of 6 points.", "Between 0.5 and 5 eV, a small sphere of it in water absorbs with its most prominent peak at 1.22 eV, where its cross-section for each volume is 14 μm² per μm³ and ε is −1.7 + 5.4i for the polarisation that absorbs most. By 5 eV that cross-section has risen further, to 52. The sphere's plasmon needs ε₁ near −3.5 and a small ε₂.", "From 4.19 eV to 4.65 eV, ε₁ is negative for one polarisation and positive for another, and that is the widest of several such stretches. But to count as hyperbolic it has to be larger in size than ε₂ in both, and no such range is 0.05 eV wide. Within that stretch it comes nearest at 4.32 eV, where ε is −0.09 + 14i along a, −1.4 + 11i along b and 0.98 + 10i along c."]}, "run_times": {"this_property": ["r²SCAN single point with independent-particle optics (16 atoms, 192 k-points, 220 bands, k·p interpolation between the k-points): 4.9 min on 4 vCPUs (Intel Xeon)."]}}